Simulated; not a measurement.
{"formula": "SiPN3", "space_group": "P2_1", "property": "electric field gradients and quadrupole couplings", "method": {"name": "r²SCAN", "program": "dft", "known_error": "In our tests on 74 crystals, 83 quadrupole couplings of various elements lay typically 10% from the measured ones, and within 25% four times in five, though small ones can be far off."}, "notes": ["The gradients are for atoms at rest. Vzz is the tensor's principal value of largest size. A coupling is the size of eQVzz/h, for the isotope's tabulated quadrupole moment Q (Stone, IAEA, INDC(NDS)-0833, 2021). A site's number counts its element's sites in the structure's order.", "The remaining notes are on the crystal's structure and ground state.", "The gap in r²SCAN is typically 20 to 30% too narrow, by our tests."], "values": {"sites": {"Si": {"Vzz_1e21_V_per_m2": -4.44, "asymmetry": 0.48}, "P": {"Vzz_1e21_V_per_m2": -5.7, "asymmetry": 0.23}, "N1": {"Vzz_1e21_V_per_m2": -6.03, "asymmetry": 0.48, "Vzz_axis": "at 87° to its shortest bond (to P)", "isotope": "14N", "quadrupole_coupling_size_MHz": 2.98, "highest_NQR_line_MHz": 2.59}, "N2": {"Vzz_1e21_V_per_m2": 4.67, "asymmetry": 0.1, "Vzz_axis": "towards a neighbouring P", "isotope": "14N", "quadrupole_coupling_size_MHz": 2.31, "highest_NQR_line_MHz": 1.79}, "N3": {"Vzz_1e21_V_per_m2": -7.96, "asymmetry": 0.43, "Vzz_axis": "at 87° to its shortest bond (to P)", "isotope": "14N", "quadrupole_coupling_size_MHz": 3.93, "highest_NQR_line_MHz": 3.37}}}, "structure": {"cell": {"a": 5.252, "b": 4.674, "c": 5.253, "beta": 119.66}, "sites": [["Si", "2a", 0.1746, 0, 0.1754], ["P", "2a", 0.4921, 0.4924, 0.1643], ["N", "2a", 0.1667, 0.3537, 0.0698], ["N", "2a", 0.273, 0.9318, 0.5176], ["N", "2a", 0.4145, 0.8385, 0.0685]], "relaxed_in": "r²SCAN", "starting_structure": "a calculated one from the Materials Project"}, "ground_state": {"method": "r²SCAN", "program": "dft", "energy_above_hull_meV_per_atom": 10, "magnetic_order": "none"}, "notes_on_the_results": {"notes": ["By Löwdin's projections, N1's p orbital along the axis of Vzz holds 1.73 electrons, and the two across it 1.43 each on average; N2's p orbital along the axis of Vzz holds 1.36 electrons, and the two across it 1.62 each on average; N3's p orbital along the axis of Vzz holds 1.75 electrons, and the two across it 1.39 each on average. These counts move charge from anions to cations, so they compare only between sites with like neighbours, and to about 0.03 electron. In our tests such counts followed large changes of a gradient, but not always those of about 10%."]}, "run_times": {"this_property": ["r²SCAN single point with electric field gradients (10 atoms, 320 k-points): 15 s on 4 vCPUs (AMD EPYC).", "r²SCAN single point (10 atoms, 320 k-points): 22 s on 4 vCPUs (AMD EPYC).", "Together these used 2.5 vCPU-minutes."]}}